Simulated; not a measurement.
{"formula": "Tl3ErBr6", "space_group": "C2", "property": "band gap", "method": {"name": "HSE06, without phonons or spin–orbit coupling, but for the values that name the coupling", "program": "Our DFT code (and our DFT code for the ground state's spin–orbit coupling)", "known_error": "In our tests on ten halides of Tl or Pb, HSE06 without spin–orbit coupling missed the measured gap by 0.3 eV on average, either way."}, "notes": ["Real 4f levels can lie within the gap, and absorb light below it.", "In our tests on five halides of Tl or Pb, HSE06's gap with the coupling was 0.4 to 1.0 eV narrower than the measured one.", "Coordinates of k are in the reciprocal axes of the conventional cell.", "The remaining notes are on the crystal's structure and ground state.", "Er is calculated as trivalent, with its 4f electrons held in the core, so their moment and levels are left out. Its PAW file is pslibrary's, regenerated with an added f projector that was set by agreement with VASP."], "values": {"band_gap_eV": 3.87, "gap_type": "indirect", "valence_top_at": "zone-boundary point k = (0, 1, 0)", "conduction_bottom_at": "Γ", "least_direct_gap_eV": 4.03, "least_direct_gap_at": "Γ", "band_gap_with_spin_orbit_eV": 3.57, "least_direct_gap_with_spin_orbit_eV": 3.75}, "structure": {"cell": {"a": 8.002, "b": 13.801, "c": 7.355, "beta": 112.95}, "sites": [["Tl", "2a", 0, 0, 0], ["Tl", "2a", 0, 0.3318, 0], ["Tl", "2b", 0, 0.4867, 0.5], ["Er", "2a", 0, 0.6701, 0], ["Br", "4c", 0.2002, 0.6695, 0.7649], ["Br", "4c", 0.2306, 0.5281, 0.2346], ["Br", "4c", 0.2261, 0.8097, 0.2411]], "relaxed_in": "r²SCAN+rVV10", "starting_structure": "a calculated one, made by putting other elements into a structure from the Materials Project or the Crystallography Open Database and relaxing it with the learned potential PET-OMat"}, "ground_state": {"method": "r²SCAN+rVV10", "program": "Our DFT code, and our DFT code for spin–orbit coupling", "energy_above_hull_meV_per_atom": 39, "band_gap_eV": 3.37, "band_gap_with_spin_orbit_eV": 3.07, "magnetic_order_without_4f_moments": "none"}, "notes_on_the_results": {"notes": ["The gap with spin–orbit coupling is HSE06's, less the 0.30 eV that the coupling takes from the gap in r²SCAN+rVV10 on this structure. That is only an estimate. The least direct gap with it is estimated in the same way. HSE06 itself wasn't run with the coupling, which the build that ran it can't add with 4f electrons in the core.", "The remaining notes are on the crystal's structure and ground state.", "The crystal lies 39 meV per atom above another structure of this formula, one from OQMD in space group P2_1/c.", "The earlier builds can't add it with PAW files that hold 4f electrons in the core. The two runs' gaps are 3.06 eV with the coupling and 3.36 eV without it, and the gap that is given adds that change to the ground state's own."]}, "run_times": {"this_property": ["Our DFT code, HSE06 single point with band energies (10 atoms, 20 k-points, bands at 4 k-points): 72 s on 16 vCPUs (AMD EPYC)."]}}